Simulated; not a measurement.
{"material": "amorphous B₅₅C₂₄H₁₄N₇ at 2.151 g/cm³", "family": "covalent amorphous films", "design": {"base": "B", "second": "H", "second_percent": 14, "third": "N", "third_percent": 7, "fourth": "C", "fourth_percent": 24, "packing": 81}, "nominal_atomic_percent": {"B": 55.0, "C": 24.0, "H": 14.0, "N": 7.0}, "method": "One cell of this glass, which learned potentials quenched from the melt and DFT then relaxed. One cell's values scatter about the glass's. Springs hindered gas molecules from forming while it was hot, and where there is Si they also hinder any O from bonding to C or H. The density is an input. So fast a quench leaves far more dangling bonds than a real film has, and the composition may really crystallise or unmix. VASP then calculated the cells in r²SCAN+rVV10 at one k-point, without spin. A cell counts as relaxed if no force is over 0.15 eV/Å. A learned potential proposes how the ions follow a strain or a field, and directions in which it slides are pinned. That can leave one cell's modulus a fifth too high. The moduli are Voigt's averages, an upper bound. Neighbours are counted within 0.4 Å of the sum of their covalent radii but not across four-membered rings, and their means are over the atoms other than hydrogen. The mean bond length averages each kind of bond's median, and leaves out bonds to hydrogen. The formation energy is from the elements' crystals and molecules, whose runs had their own cutoff and k-meshes, with no correction. The electrons' responses are plain r²SCAN's. The spectrum is of independent electrons on a finer mesh, with the empty bands raised by HSE06's shift. The index is at 633 nm, from ε∞ in a finite field, with that spectrum's dispersion. A defect's absorption can pull a cell's index below √ε∞.", "check_against_measurements": {"summary": "Against measurements on deposited films, at their measured densities, this method's mean error, and its root-mean-square error in a change, were: Young's modulus 15% high and 31% (9 cases, and 4 with no value); index 31% high and 76% (10 cases, and 7 with no value); dielectric constant κ 4% low and 23% (13 cases, and 1 with no value). Over amorphous materials of all sorts, they were 1% high and 2% for 50 bond lengths, and 1% high and 13% for 53 coordination numbers. The index did no better than predicting no change. No formation energy or thermal conductivity was compared.", "properties": {"Young's modulus": {"bar": "missed, with an error in a change of 31%, against a bar of 22% and 143% for predicting no change", "least_change_taken_as_resolved": "37%"}, "dielectric constant κ": {"bar": "missed, with an error in a change of 23%, against a bar of 15% and 40% for predicting no change", "least_change_taken_as_resolved": "27%"}, "mean bond length": {"bar": "missed, with an error in a change of 2.7% among films, against a bar of 2% and 22% for predicting no change", "least_change_taken_as_resolved": "4%"}, "mean coordination number": {"bar": "missed, with an error in a change of 13% (15% among films), against a bar of 10% and 69% for predicting no change", "least_change_taken_as_resolved": "17%"}}, "failed": {"refractive index": "an error in a change of 76%, against a bar of 3.5% and 18% for predicting no change"}}, "atoms_in_the_cell": {"B": 61, "C": 27, "H": 15, "N": 8}, "density_g_per_cm3": 2.151, "youngs_modulus_gpa": 244.593, "mean_coordination": 4.5, "mean_bond_length_angstrom": 1.687, "formation_energy_ev_per_atom": 0.116, "pressure_gpa": -3.732, "bulk_modulus_gpa": 147.589, "shear_modulus_gpa": 99.932, "hse06_gap_between_levels_at_gamma_ev": 0.634, "failures": ["It gave no response to a field. Its ε∞ was very uneven or far too large, as a level in the gap can make it, and is left out."], "structure_from_the_learned_potential": {"cubic_cell_side_angstrom": 9.501, "positions_angstrom": {"B": [[5.83, 4.013, 5.698], [1.158, 2.403, 5.887], [0.137, 6.304, 7.632], [8.844, 0.752, 3.668], [2.862, 7.061, 1.782], [8.349, 7.66, 2.023], [5.072, 0.896, 7.507], [4.971, 2.488, 6.496], [1.387, 4.554, 2.326], [0.633, 6.777, 4.034], [0.977, 2.113, 8.687], [4.653, 7.366, 1.522], [7.791, 7.949, 4.58], [5.51, 6.104, 6.614], [9.297, 0.489, 1.106], [3.604, 8.533, 0.637], [6.676, 2.779, 6.616], [8.847, 5.564, 0.195], [1.267, 6.375, 2.202], [1.746, 4.44, 7.374], [2.437, 7.408, 7.948], [2.842, 2.509, 8.265], [5.336, 0.41, 3.116], [3.15, 3.919, 4.773], [0.537, 7.196, 6.022], [7.612, 4.924, 7.39], [1.965, 5.604, 8.828], [3.238, 5.522, 7.601], [4.996, 2.725, 9.315], [3.994, 1.281, 3.698], [8.925, 5.077, 4.54], [1.535, 0.676, 5.351], [1.525, 4.013, 0.555], [9.472, 5.498, 2.898], [7.445, 3.379, 9.18], [1.946, 6.473, 5.183], [2.538, 5.017, 5.926], [6.629, 6.463, 3.902], [3.911, 6.908, 3.185], [2.441, 5.374, 1.183], [4.248, 2.575, 4.937], [6.942, 0.497, 5.552], [5.511, 5.142, 9.262], [3.977, 8.512, 6.117], [2.598, 2.21, 4.459], [3.237, 6.589, 6.226], [4.909, 5.314, 3.566], [1.765, 3.656, 3.768], [6.634, 1.504, 3.362], [5.13, 9.142, 1.45], [0.425, 7.43, 0.612], [0.375, 3.642, 4.953], [0.762, 5.308, 5.982], [2.248, 7.426, 3.481], [3.967, 5.591, 1.877], [0.048, 3.819, 3.276], [1.948, 9.094, 3.96], [4.416, 1.16, 1.951], [5.629, 8.165, 2.994], [5.867, 3.528, 1.728], [8.476, 2.714, 2.152]], "C": [[7.692, 3.369, 7.665], [6.771, 5.347, 6.136], [7.167, 7.69, 3.087], [9.339, 7.945, 4.79], [4.851, 5.694, 7.987], [2.508, 0.999, 3.337], [1.095, 6.959, 8.744], [3.539, 8.426, 8.535], [6.374, 9.342, 0.491], [2.029, 7.755, 6.28], [2.567, 9.009, 5.601], [4.735, 4.11, 4.587], [5.065, 6.904, 4.257], [0.055, 0.904, 9.065], [8.2, 5.976, 8.344], [6.923, 2.85, 2.672], [2.107, 2.588, 0.141], [0.027, 4.193, 0.381], [1.574, 2.803, 7.35], [4.378, 2.272, 7.996], [5.473, 5.006, 2.163], [7.47, 5.629, 4.878], [0.399, 9.351, 4.41], [4.266, 9.068, 7.569], [9.043, 6.299, 1.582], [5.389, 5.963, 1.076], [4.671, 7.11, 5.709]], "H": [[1.905, 1.288, 2.488], [6.13, 0.386, 9.076], [3.715, 3.016, 1.396], [6.978, 3.118, 5.41], [2.593, 8.975, 1.128], [6.803, 8.4, 0.148], [0.599, 0.059, 8.604], [7.701, 6.946, 8.323], [2.323, 1.933, 0.97], [4.738, 6.718, 8.382], [6.986, 3.546, 3.508], [7.153, 0.409, 0.984], [6.729, 8.128, 6.488], [8.709, 3.045, 7.435], [8.599, 0.882, 8.532]], "N": [[7.053, 8.63, 5.678], [8.993, 1.275, 2.26], [4.577, 2.47, 1.275], [6.181, 1.31, 6.599], [9.241, 8.535, 1.281], [6.071, 3.71, 0.147], [7.604, 1.094, 4.366], [8.518, 3.32, 0.69]]}}, "structure_relaxed_by_dft": {"cubic_cell_side_angstrom": 9.501, "positions_angstrom": {"B": [[5.935, 3.996, 5.663], [1.134, 2.462, 5.811], [0.269, 6.146, 7.566], [8.857, 0.728, 3.637], [2.853, 7.043, 1.769], [8.339, 7.672, 1.907], [5.114, 0.85, 7.542], [4.947, 2.493, 6.542], [1.419, 4.541, 2.378], [0.632, 6.775, 4.019], [0.983, 2.138, 8.594], [4.646, 7.336, 1.514], [8.016, 7.59, 5.259], [5.519, 6.126, 6.646], [9.305, 0.522, 1.032], [3.521, 8.416, 0.65], [6.667, 2.733, 6.64], [8.869, 5.557, 0.152], [1.254, 6.361, 2.187], [1.759, 4.461, 7.301], [2.46, 7.443, 7.852], [2.835, 2.48, 8.228], [5.285, 0.41, 3.166], [3.128, 3.869, 4.755], [0.652, 7.236, 5.976], [7.588, 4.912, 7.371], [1.89, 5.531, 8.805], [3.257, 5.521, 7.539], [4.935, 2.658, 9.364], [3.978, 1.167, 3.816], [8.923, 5.187, 4.529], [1.546, 0.652, 5.342], [1.532, 4.026, 0.557], [9.462, 5.529, 2.864], [7.414, 3.389, 9.184], [2.059, 6.545, 5.091], [2.596, 5.072, 5.871], [6.676, 6.674, 3.875], [3.872, 6.848, 3.255], [2.421, 5.372, 1.265], [4.198, 2.55, 5.042], [7.068, 0.414, 5.625], [5.46, 5.08, 9.285], [4.043, 8.586, 6.134], [2.571, 2.166, 4.455], [3.284, 6.657, 6.252], [4.844, 5.255, 3.566], [1.668, 3.625, 3.802], [6.627, 1.426, 3.383], [4.994, 9.163, 1.519], [0.401, 7.472, 0.488], [0.292, 3.676, 4.927], [0.82, 5.392, 5.903], [2.237, 7.448, 3.47], [3.948, 5.586, 1.945], [9.458, 3.865, 3.236], [2.056, 9.154, 3.905], [4.148, 1.117, 2.071], [5.687, 8.173, 2.93], [5.812, 3.438, 1.748], [8.479, 2.719, 2.149]], "C": [[7.67, 3.349, 7.672], [6.736, 5.343, 6.117], [7.073, 7.592, 2.732], [9.403, 7.98, 4.748], [4.84, 5.666, 8.014], [2.603, 1.073, 3.086], [1.17, 6.934, 8.675], [3.539, 8.388, 8.536], [6.254, 9.46, 0.575], [2.08, 7.805, 6.209], [2.642, 9.081, 5.575], [4.76, 3.994, 4.57], [5.074, 6.919, 4.25], [0.067, 0.935, 8.988], [8.269, 5.959, 8.275], [6.908, 2.769, 2.657], [2.086, 2.615, 0.09], [0.022, 4.212, 0.376], [1.575, 2.818, 7.276], [4.352, 2.198, 8.024], [5.459, 4.935, 2.207], [7.579, 6.019, 5.006], [0.454, 9.405, 4.407], [4.325, 9.035, 7.611], [9.118, 6.336, 1.513], [5.354, 5.894, 1.109], [4.72, 7.163, 5.728]], "H": [[1.789, 1.376, 2.426], [6.079, 0.788, 9.377], [3.659, 3.046, 1.421], [7.001, 3.117, 5.418], [2.478, 8.869, 1.095], [6.566, 8.609, 9.459], [0.597, 0.064, 8.553], [7.832, 6.969, 8.233], [2.306, 1.91, 0.879], [4.716, 6.69, 8.416], [7.009, 3.463, 3.508], [7.105, 0.277, 1.171], [6.626, 8.249, 6.737], [8.695, 3.012, 7.481], [8.605, 0.902, 8.453]], "N": [[7.262, 8.575, 6.017], [9.019, 1.27, 2.228], [4.491, 2.448, 1.339], [6.211, 1.251, 6.603], [9.247, 8.568, 1.163], [6.018, 3.648, 0.159], [7.618, 0.991, 4.377], [8.513, 3.341, 0.665]]}}, "run_times": ["melt and quenches on learned NEPs in LAMMPS, and an anneal on PET-MAD-S 1.6, 6 runs (108 to 113 atoms): 3,643 to 7,001 s each on 4 vCPUs (AMD EPYC, Intel Xeon).", "r²SCAN+rVV10 relaxation in VASP, 6 runs (108 to 113 atoms): 521 to 847 s each on 16 vCPUs (AMD EPYC, Intel Xeon).", "r²SCAN response to a field in VASP, 4 runs (111 to 113 atoms): 795 to 1,483 s each on 16 vCPUs (AMD EPYC).", "r²SCAN+rVV10 force constants in VASP, 4 runs (111 to 113 atoms): 368 to 1,148 s each on 16 vCPUs (AMD EPYC, Intel Xeon).", "r²SCAN+rVV10 elastic constants in VASP, 5 runs (108 to 113 atoms): 544 to 1,010 s each on 16 vCPUs (AMD EPYC, Intel Xeon).", "HSE06 levels in VASP, 4 runs (111 to 113 atoms): 43 to 89 s each on 16 vCPUs (AMD EPYC, Intel Xeon).", "r²SCAN optical spectrum in VASP, 4 runs (111 to 113 atoms): 245 to 339 s each on 16 vCPUs (AMD EPYC).", "r²SCAN+rVV10 elastic constants in VASP, with no result: 497 s on 16 vCPUs (AMD EPYC)."]}